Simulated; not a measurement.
{"formula": "CaLaCuSe2S", "space_group": "Cmcm", "property": "Seebeck coefficient against doping and temperature", "of": {"carriers": "holes"}, "method": {"name": "Boltzmann equation at a constant relaxation time, on r²SCAN's bands with spin–orbit coupling", "program": "The DFT code and BoltzTraP2 26.3.1", "known_error": "In our only tests with gaps over 1 eV in r²SCAN, on three oxides and TiCoSb, whose gaps reach 2.2 eV, it fell short of all 14 measured coefficients, typically by a third. Our checks add no k-points between the lines that a note describes, so a value can occasionally be off by several times what they show, above all where many bands cross near an edge, as in a supercell."}, "notes": ["Each mass is that of one parabolic band with as many holes and the same conductivity or Seebeck coefficient.", "The values without an axis are for grains of all orientations side by side.", "While one sign of carrier conducts, the coefficient depends on how the relaxation time changes with energy, and not on its length. The second set of values has scattering in proportion to the density of states, which in doped crystals missed measurements by more, nearly always falling short, and sometimes had the wrong sign.", "Doping only moves the Fermi level in the static crystal's bands, which is crude at 10²¹ per cm³. Phonon drag and polarons are left out, and whether the crystal can be so doped or so heated isn't calculated.", "The remaining notes are on the crystal's structure and ground state.", "r²SCAN puts Cu's and Ag's filled d levels too high, so such a compound's gap is typically 0.6 to 1.1 eV too narrow, and can close."], "caution": "Some of these results are doubtful; see the notes after them.", "structure": {"cell": {"a": 4.055, "b": 12.943, "c": 10.976}, "sites": [["Ca", "4c", 0, 0.2576, 0.25], ["La", "4a", 0, 0, 0], ["Cu", "4c", 0, 0.5228, 0.25], ["Se", "8f", 0, 0.3496, 0.5848], ["S", "4c", 0, 0.9208, 0.25]], "relaxed_in": "r²SCAN", "starting_structure": "a calculated one from the Open Quantum Materials Database"}, "values": {"net_doping_per_cm3": [1e+18, 1e+19, 1e+20, 1e+21], "seebeck_coefficient_microvolt_per_K": {"300 K": [583, 388, 212, 88], "600 K": [712, 514, 321, 152], "900 K": [768, 576, 379, 194]}, "seebeck_coefficient_with_scattering_by_density_of_states_microvolt_per_K": {"300 K": [482, 288, 121, 47], "600 K": [612, 414, 226, 83], "900 K": [656, 487, 293, 123]}, "seebeck_coefficient_by_axis_microvolt_per_K": {"a": {"300 K": [592, 396, 218, 96], "600 K": [720, 522, 328, 154], "900 K": [771, 580, 383, 195]}, "b": {"300 K": [610, 414, 235, 89], "600 K": [717, 519, 323, 138], "900 K": [755, 560, 362, 168]}, "c": {"300 K": [542, 346, 168, 57], "600 K": [684, 486, 297, 176], "900 K": [788, 596, 403, 240]}}, "conductivity_over_relaxation_time_1e18_per_ohm_m_s": {"300 K": [0.016, 0.16, 1.5, 13], "600 K": [0.013, 0.13, 1.3, 12], "900 K": [0.011, 0.11, 1.1, 10]}, "conductivity_over_relaxation_time_by_axis_1e18_per_ohm_m_s": {"a": {"300 K": [0.02, 0.2, 1.9, 18], "600 K": [0.018, 0.18, 1.8, 17], "900 K": [0.016, 0.16, 1.6, 15]}, "b": {"300 K": [0.015, 0.15, 1.5, 16], "600 K": [0.014, 0.14, 1.4, 13], "900 K": [0.012, 0.12, 1.2, 11]}, "c": {"300 K": [0.013, 0.13, 1.1, 4.9], "600 K": [0.0078, 0.077, 0.73, 5.4], "900 K": [0.0066, 0.065, 0.64, 6.0]}}, "undoped_seebeck_coefficient_microvolt_per_K": {"900 K": -429}, "undoped_seebeck_coefficient_with_scattering_by_density_of_states_microvolt_per_K": {"900 K": -768}, "undoped_seebeck_coefficient_by_axis_microvolt_per_K": {"a": {"900 K": -509}, "b": {"900 K": -243}, "c": {"900 K": -444}}, "undoped_conductivity_over_relaxation_time_1e18_per_ohm_m_s": {"900 K": 0.0014}, "undoped_conductivity_over_relaxation_time_by_axis_1e18_per_ohm_m_s": {"a": {"900 K": 0.0023}, "b": {"900 K": 0.0011}, "c": {"900 K": 0.00086}}, "undoped_carriers_of_each_sign_per_cm3": {"900 K": 3.1e+16}, "fermi_level_below_the_valence_band_top_eV": {"300 K": [-0.1, -0.04, 0.03, 0.14], "600 K": [-0.28, -0.16, -0.04, 0.12], "900 K": [-0.49, -0.31, -0.13, 0.08]}, "conductivity_mass_in_electron_masses": {"300 K": [1.8, 1.8, 1.9, 2.2], "600 K": [2.1, 2.1, 2.2, 2.4], "900 K": [2.5, 2.5, 2.5, 2.7]}, "seebeck_mass_in_electron_masses": {"300 K": [2.0, 2.0, 2.3, 3.1], "600 K": [2.7, 2.7, 2.8, 3.1], "900 K": [2.9, 2.9, 3.0, 3.0]}, "highest_power_factor_over_relaxation_time_1e10_W_per_m_K2_s": {"300 K": 10, "600 K": 27, "900 K": 39}, "doping_at_that_power_factor_per_cm3": {"300 K": 9e+20, "600 K": 1e+21, "900 K": 1e+21}, "seebeck_coefficient_at_that_power_factor_microvolt_per_K": {"300 K": 95, "600 K": 152, "900 K": 194}, "with_a_coefficient_of_at_least_100_microvolt_per_K": {"highest_power_factor_over_relaxation_time_1e10_W_per_m_K2_s": {"300 K": 10}, "doping_at_that_power_factor_per_cm3": {"300 K": 8e+20}, "seebeck_coefficient_at_that_power_factor_microvolt_per_K": {"300 K": 100}}, "gap_of_these_bands_eV": 1.39}, "ground_state": {"method": "r²SCAN", "program": "dft", "energy_above_hull_meV_per_atom": 74, "magnetic_order": "none"}, "notes_on_the_results": {"notes": ["The bands have a gap of 1.39 eV, against a gap of 1.42 eV without spin–orbit coupling. r²SCAN puts empty f bands too low and filled ones too high, so these results would be unreliable if the narrow f bands of La lay near a band edge, which this calculation doesn't tell.", "Within 0.3 eV of their top, the valence bands have maxima at Γ (one valley), at Γ (one valley, 0.05 eV lower), at Γ (one valley, 0.12 eV lower) and at a point near k = (0.36, 0.99, 0) (2 valleys, 0.24 eV lower). Here k is in the reciprocal axes of the conventional cell. Valleys with a barrier of under 15 meV between them count as one. Where two bands cross, the interpolation can make the crossing look like a valley.", "The sums count the calculated bands' states within 1.2 eV of the band edges, with BoltzTraP2's limit on the Fermi function's argument (fd._FD_XMAX) set to 60. For the second set, our script finds the mean squared velocity at each energy in bins of 0.005 meV, on up to eight randomly shifted k-meshes.", "BoltzTraP2 interpolated the bands from 459 k-points that symmetry leaves distinct, and misses further points near the edges by about 1 meV. The crystal's lattice planes lie up to 11.0 Å apart, so each k-point near a band edge was put on a line of 12 across the zone, at right angles to those planes. As a check, the sums were repeated with lines of half as many, and with a Fourier series that is smoother from one line to the next, each time with other random shifts. That changes the given tables of Seebeck coefficients and conductivities by 3% or less, with a coefficient's size taken as at least 86 μV/K and at most 500.", "At 900 K and light doping, the undoped crystal's own electrons and holes shrink the second set's values. Those values then hang on the gap.", "The undoped values hang on the gap, and the coefficient above all on the assumption that electrons and holes have the same relaxation time. At 900 K they hold only for a perfect crystal, since a real one's defects can outnumber so few carriers. At 300 and 600 K so few carriers cross the gap that they aren't given.", "The highest power factor is sought among the dopings of 10¹⁷ to 10²¹ per cm³ that give the coefficient the carriers' own sign, and leave the Fermi level within 0.5 eV of the gap. At 600 and 900 K it is still rising at one of those limits. At 300 K its coefficient is under 100 μV/K in size, so the carriers' own conduction of heat would leave a poor thermoelectric."]}, "run_times": {"this_property": ["r²SCAN+SOC single point with band energies, 3 runs (12 atoms, 48 k-points): from 25 s (bands at 40 k-points) to 69 s (bands at 119 k-points) on 16 vCPUs (AMD EPYC), summing to 2.0 min.", "r²SCAN+SOC single point with band energies, 2 runs (12 atoms, 48 k-points): 2.4 min (bands at 151 k-points) and 6.4 min (bands at 150 k-points) on 16 vCPUs (Intel Xeon).", "BoltzTraP2, band interpolation and Boltzmann transport, 3 runs (12 atoms, 11 bands): from 17 s to 19 s (both of those: 459 irreducible k-points) on 4 vCPUs (AMD EPYC), summing to 53 s.", "BoltzTraP2, band interpolation and search for valleys (12 atoms, 11 bands, 164 irreducible k-points): 3 s on 4 vCPUs (AMD EPYC).", "Together these used 3.0 vCPU-hours."]}}